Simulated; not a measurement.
{"formula": "Cu8ZnIn3", "space_group": "R3m", "property": "optical response and colour of a metal", "method": {"name": "r²SCAN", "program": "dft", "known_error": "In our tests on 21 metals, its reflectance near 633 nm missed the measured one by 4 percentage points in the median, but by 19 to 28 in copper, TiN and AuAl₂, and in an earlier test by 38 in VN."}, "notes": ["The spectrum is that of independent particles, without local fields or spin–orbit coupling. The free electrons' damping isn't calculated, but taken as 0.1 eV. The transitions between bands are smeared by 0.1 eV, and their lifetimes, which would smooth peaks and dips, are left out.", "A reflectance is a flat surface's at normal incidence, and the colour is that of its mirror reflection in daylight. They and ε are means over polarisations. The film is free-standing and has that mean ε, and the sunlight is AM1.5G. The sphere is far smaller than the wavelength, and a value for a range is a mean over photon energy.", "r²SCAN puts the filled d bands of Cu too high, so any transitions from them begin too low, in a true metal by some tenths of an eV.", "The lowest plasmon is taken as the first energy at which ε₁ rises through zero with an ε₂ under 2, or under 5 if that zero is sharp. The strongest peak of energy loss can lie far higher. Over 8 eV ε₁ often grazes zero, so the plasmon can be many eV wide, and another zero could have counted. Its energy hasn't been tested against measurement."], "values": {"unscreened_plasma_energy_of_free_electrons_eV": 6.97, "polarisation_of_plasmon_and_onset": "none, as they are those of the mean ε", "lowest_plasmon_eV": 12.36, "interband_onset_eV": null, "reflectance_percent": {"450 nm": 68, "550 nm": 67, "633 nm": 72, "650 nm": 73}, "permittivity_at_633_nm": {"ε1": -17, "ε2": 20}, "interband_ε2": {"0.5 eV": 77, "0.75 eV": 16, "1 eV": 8.1, "1.25 eV": 22, "1.5 eV": 40, "2 eV": 19, "3 eV": 9.5, "5 eV": 6.0}, "plasmonic_quality_−ε1/ε2_at_633_nm": 0.82, "colour_CIELAB": {"L*": 86, "a*": 2, "b*": 0, "C*": 2}, "sunlight_absorbed_by_an_opaque_piece_percent": 27, "daylight_through_a_10_nm_film_percent": 20, "width_of_hyperbolic_range_eV": 0.0, "absorption_of_a_small_sphere_in_water_um2_per_um3": {"400 to 700 nm": 13, "700 to 1350 nm": 3.8}, "mean_interband_ε2_from_800_to_2500_nm": 25}, "structure": {"cell": {"a": 4.927, "c": 24.283}, "sites": [["Cu", "3a", 0, 0, 0], ["Cu", "3a", 0, 0, 0.5001], ["Cu", "9b", 0.166, 0.834, 0.0845], ["Cu", "9b", 0.1667, 0.8333, 0.5821], ["Zn", "3a", 0, 0, 0.185], ["In", "3a", 0, 0, 0.3072], ["In", "3a", 0, 0, 0.6887], ["In", "3a", 0, 0, 0.8157]], "relaxed_in": "r²SCAN", "starting_structure": "a calculated one from the Alexandria database"}, "ground_state": {"method": "r²SCAN", "program": "dft", "energy_above_hull_meV_per_atom": 42, "magnetic_order": "none"}, "notes_on_the_results": {"notes": ["With the transitions between bands, the lowest plasmon lies at 12.36 eV, where the mean ε₁ rises through zero and ε₂, with the free electrons' part, is 1.2.", "Up to 8 eV, the mean ε₂ of the transitions between bands has local peaks of 43 at 1.6 eV and 8.4 at 4.1 eV. It is already over 1 at 0.3 eV, the lowest energy that is looked at, so no onset is given. A clear window, in which it stays under 1 just above the plasmon, is looked for only where the plasmon lies under 5 eV.", "Between 0.5 and 5 eV, a small sphere of it in water absorbs with its most prominent peak at 3.72 eV, where its cross-section for each volume is 65 μm² per μm³ and ε is −3.6 + 6.1i. By 5 eV that cross-section has risen further, to 88. The sphere's plasmon needs ε₁ near −3.5 and a small ε₂."]}, "run_times": {"this_property": ["r²SCAN single point with independent-particle optics (12 atoms, 392 k-points, 156 bands, k·p interpolation between the k-points): 3.2 min on 4 vCPUs (AMD EPYC)."]}}